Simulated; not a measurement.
{"property": "formation energy and charge levels of a defect in a 2D semiconductor or insulator", "host": "monolayer MoSSe (Janus 2H)", "formula": "MoSSe", "defect": "Re on a site of Mo", "symbol": "Re_Mo", "series": ["Atoms on a site of Mo, in monolayer MoSSe, with what is put in changing", "Monolayers with Re on the site of a cation, with the host changing"], "method": "Plane-wave PAW DFT in our DFT code, on a free-standing monolayer that repeats only in its plane, with no symmetry and no vibrations. r²SCAN+rVV10 made 55 rough relaxations in a cell of 48 sites at one k-point, from different sites, remade bonds, random moves and net spins, and from the lowest neutral shapes among 120 relaxations in the learned potential PET-MAD and in another. r²SCAN+rVV10 relaxed the lowest few at each charge in the main cell of 108 sites at Γ, and HSE06, which has no dispersion here, relaxed the lowest few of those, and each charge's shape at the next. r²SCAN+rVV10 also tried HSE06's lowest. rev-vdW-DF2 relaxed only r²SCAN+rVV10's lowest, or failing that HSE06's. Each of these three functionals has its own lattice, which is held. Forces were brought under 0.025 eV/Å. The charges from −2 to +2 were tried. The screened hybrid is a single point on HSE06's structure. It is r²SCAN with a share of exact exchange that follows the sheet's calculated screening, from 6% at short range to 100% at long range. Spin–orbit coupling is only in the values that name it, which are single points with any moment along the normal. Each listed charge's lowest state in the main cell was tested by our DFT code's search for lower electronic states. A charged cell is corrected to a lone defect by our own form of the dielectric-slab correction (after Komsa and others, Phys. Rev. X 4, 031044), with r²SCAN+rVV10's static polarisabilities and the far atoms' potentials.", "lab_check_and_known_error": "This kind missed its lab check for levels, sites and ionisation energies, and passed it for the type of doping. The levels were measured by tunnelling in Mo and W dichalcogenides on substrates, while these sheets are free, and are themselves uncertain by 0.1 to 0.35 eV. With spin–orbit shifts added, HSE06's one-electron levels missed 21 measured depths by 0.30 eV on average (14% of the gap, against a mark of 10%), mostly by being shallower, and ordered 87% of clearly different pairs rightly. Its charge transition levels missed 12 by 0.29 eV (15%), the screened hybrid's by 0.27 (14%), and both ordered only 55% rightly. HSE06 had the measured type of doping in 24 of 26 cases, and the site, shape or spin in 10 of 14, some of them measured on thicker crystals, and two hosts' ionisation energies missed by 3% on average. Before doubtful measurements were set aside those were 25 of 29, 10 of 15 and, for three hosts, 6%. No formation energy was checked against a measurement. In r²SCAN+rVV10, and mostly in Mo and W dichalcogenides, a cell about twice as large moved formation energies and levels by 0.02 eV on average (under 1% of the mean energy or gap), though a shallow carrier's can move by 0.2. In that functional VASP repeated 49 formation energies to 0.02 eV on average (0.7% of their mean size), and 99 levels to under 0.01 eV (0.3% of the gap). In 59 cases from across this kind, a search with three times the starts found an HSE06 state that was over 0.1 eV lower (4% of a typical gap) at 10 of 195 charges, by up to 0.85 eV, though at none in a Mo or W dichalcogenide.", "definitions": "A defect counts as named while its guests stay near their sites and no other atom leaves its own by most of a bond. Other defects of the same atoms, such as swaps, weren't searched in full. Charge transition levels are thermodynamic, between the lowest shapes and spins found at each charge, and include the weakly screened energy of charging a sheet in vacuum. Of the band gaps, only the screened hybrid's and G₀W₀'s have that energy too, so a level just beyond another method's edge (a negative depth) can be inside a free sheet's gap. The screened hybrid's depths can be a few tenths of an eV too large, as its gap is mostly wider than G₀W₀'s and lacks spin–orbit coupling. A substrate or a dielectric would narrow the gap, and make donors and acceptors shallower. A carrier spreads over the cell if its mean weight on the outer half of the atoms is over 60% of that on all. A charge that is only such a carrier isn't counted, and a method that doesn't hold a charge has no value for its levels. A defect that is positive at mid-gap acts as a donor, and one that is negative as an acceptor, while a neutral one may still be a deep trap. There two charges are given where a level lies within 0.1 eV, and a neutral defect's spread carrier counts as given up. The screening length is 2π times the in-plane polarisability. One-electron levels are Kohn–Sham eigenvalues above that method's valence band, aligned by the far atoms with no charge correction. They're among the ten bands on either side of the last filled one, less those that spread over the cell. Without spin or spin–orbit coupling each holds two electrons. HSE06's solid reservoirs have r²SCAN+rVV10's cells, which are scaled to its own minimum unless they hold layers, chains or molecules. In a limit that is rich in one of the host's elements, the monolayer sets the other's, and no further compound is considered. A method in which the monolayer is unstable against its elements has no such limits. Heights count from the bent sheet, and nearest atoms are in Å from the defect's middle, with z along the normal. Moments are Hirshfeld's. A small v is a vacancy.", "notes": ["HSE06 suits metals poorly, so its formation energies that rest on metallic Re are less sure, though the levels don't rest on that. In HSE06, r²SCAN+rVV10 and rev-vdW-DF2 that metal has a cohesion of about 6.8, 8.0 and 8.1 eV an atom.", "At the charge +2, r²SCAN+rVV10 didn't hold a further hole at the defect.", "At the charge -2, r²SCAN+rVV10 didn't hold a further electron at the defect.", "In the screened hybrid the charge -1 is stable over less than 0.15 eV, which is within the method's error."], "host_values": {"vacuum": "Energies count from the mean of the two faces' vacuum levels. In HSE06 that of the S face, at positive z, lies 0.78 eV above the Se face's.", "lattice_constants_Å": {"HSE06": [3.215], "r²SCAN+rVV10": [3.237], "rev-vdW-DF2": [3.236]}, "bonds_in_HSE06_Å": {"Mo–S": [2.4], "Mo–Se": [2.5]}, "band_gap_eV": {"HSE06": 2.1, "screened hybrid": 2.59, "r²SCAN+rVV10": 1.67, "rev-vdW-DF2": 1.61, "r²SCAN+rVV10 with spin–orbit coupling": 1.6, "G₀W₀ from r²SCAN, on HSE06's structure": 2.33}, "valence_band_from_the_vacuum_eV": {"HSE06": -6.07, "screened hybrid": -6.33, "r²SCAN+rVV10": -5.88, "rev-vdW-DF2": -5.86, "r²SCAN+rVV10 with spin–orbit coupling": -5.82}, "static_screening_length_in_r²SCAN+rVV10_Å": 46.3, "formation_energy_eV_per_formula_unit": {"HSE06": -2.58, "r²SCAN+rVV10": -2.38, "rev-vdW-DF2": -2.23}}, "formation_energy_when_neutral_eV": {"from hcp Re and bcc Mo": {"HSE06": 1.82, "r²SCAN+rVV10": 1.9, "rev-vdW-DF2": 1.86}}, "charge_with_the_Fermi_level_at_mid_gap": {"HSE06": "+1", "screened hybrid": "+1", "r²SCAN+rVV10": "+1", "rev-vdW-DF2": "+1"}, "charges_stable_within_the_gap": {"HSE06": [1, 0], "screened hybrid": [1, 0, -1]}, "charge_transition_levels": [{"transition": "(+1/0)", "from_the_vacuum_eV": {"HSE06": -4.65, "screened hybrid": -4.65, "r²SCAN+rVV10": -4.72, "rev-vdW-DF2": -4.73, "r²SCAN+rVV10 with spin–orbit coupling": -4.72}, "above_the_valence_band_eV": {"HSE06": 1.42, "screened hybrid": 1.68, "r²SCAN+rVV10": 1.16, "rev-vdW-DF2": 1.13, "r²SCAN+rVV10 with spin–orbit coupling": 1.09}, "below_the_conduction_band_eV": {"HSE06": 0.69, "screened hybrid": 0.91, "r²SCAN+rVV10": 0.5, "rev-vdW-DF2": 0.49, "r²SCAN+rVV10 with spin–orbit coupling": 0.5}}, {"transition": "(0/-1)", "caution": "Some of these results are doubtful; see the notes after them.", "from_the_vacuum_eV": {"HSE06": -3.85, "screened hybrid": -3.85, "r²SCAN+rVV10": -3.93, "rev-vdW-DF2": -4.03, "r²SCAN+rVV10 with spin–orbit coupling": -3.94}, "above_the_valence_band_eV": {"HSE06": 2.22, "screened hybrid": 2.48, "r²SCAN+rVV10": 1.95, "rev-vdW-DF2": 1.83, "r²SCAN+rVV10 with spin–orbit coupling": 1.88}, "below_the_conduction_band_eV": {"HSE06": -0.11, "screened hybrid": 0.11, "r²SCAN+rVV10": -0.28, "rev-vdW-DF2": -0.21, "r²SCAN+rVV10 with spin–orbit coupling": -0.28}, "notes_on_the_results": {"caution": ["At the charge -1 the carrier is lower when spread over the cell in r²SCAN+rVV10, where a higher state that holds it is counted."]}}], "agreement_of_the_methods": "HSE06, r²SCAN+rVV10 and rev-vdW-DF2 agree on the sign of the formation energy from the elements, and span 0.08 eV, or 4% of the largest. HSE06, screened hybrid, r²SCAN+rVV10 and rev-vdW-DF2 agree on its charge at mid-gap. From the vacuum, the 4 functionals' (+1/0) levels span 0.08 eV, or 4% of HSE06's gap. From the vacuum, the 4 functionals' (0/-1) levels span 0.18 eV, or 9% of HSE06's gap.", "states": [{"charge": 1, "method": "HSE06", "net_spin_μB": 0, "structure": "One Re lies on a site of Mo, with 3 S at 2.37 Å, 3 Se at 2.49 Å and 6 Mo at 3.21 Å.", "Bader_charges_e": ["Re +0.86"], "one_electron_levels_in_the_gap_eV": {"HSE06": ["1.94: empty, 68% on Mo, 13% on Re, 10% on S, 9% on Se"], "r²SCAN+rVV10 with spin–orbit coupling": ["1.43 (×2): empty"]}, "charge_correction_eV": 0.74, "nearest_atoms": ["Re 0.00 0.00 0.09", "S 0.00 1.84 1.59", "S 1.59 -0.92 1.59", "S -1.59 -0.92 1.59", "Se -1.60 -0.92 -1.59", "Se 0.00 1.84 -1.59", "Se 1.60 -0.92 -1.59", "Mo 1.61 2.78 0.09", "Mo -3.21 0.00 0.09", "Mo -1.60 -2.78 0.09", "Mo -1.61 2.78 0.09", "Mo 1.60 -2.78 0.09", "Mo 3.21 0.00 0.09"]}, {"charge": 0, "method": "HSE06", "net_spin_μB": 1, "structure": "One Re lies 0.14 Å sideways from a site of Mo, with 3 S at 2.35 and 2.39 (×2) Å, 3 Se at 2.46 and 2.51 (×2) Å and 6 Mo at 3.11 (×2), 3.20 (×2) and 3.40 (×2) Å.", "largest_moments_μB": ["Re 0.47", "Mo 0.20", "Mo 0.18", "Mo 0.08"], "Bader_charges_e": ["Re +0.89"], "one_electron_levels_in_the_gap_eV": {"HSE06": ["1.25: up, filled, 45% on Mo, 25% on Re, 17% on Se, 14% on S"], "r²SCAN+rVV10 with spin–orbit coupling": ["1.30: filled"]}, "nearest_atoms": ["Re 0.00 0.00 0.10", "S 1.70 -0.81 1.57", "S 0.15 1.88 1.57", "S -1.54 -0.89 1.63", "Se 1.71 -0.81 -1.56", "Se 0.15 1.88 -1.56", "Se -1.53 -0.88 -1.62", "Mo -3.11 0.05 0.08", "Mo -1.51 -2.72 0.08", "Mo -1.48 2.84 0.09", "Mo 1.72 -2.70 0.09", "Mo 1.79 2.88 0.09", "Mo 3.40 0.11 0.09"], "next_states_found": [{"higher_by_eV": {"HSE06": 0.06}, "net_spin_μB": 1, "structure": "One Re lies on a site of Mo, with 3 S at 2.37 Å, 3 Se at 2.49 Å and 6 Mo at 3.23 Å."}]}, {"charge": -1, "method": "HSE06", "net_spin_μB": 0, "structure": "One Re lies 0.29 Å sideways from a site of Mo, with 3 S at 2.32 and 2.40 (×2) Å, 3 Se at 2.44 and 2.53 (×2) Å and 6 Mo at 2.99 (×2), 3.19 (×2) and 3.58 (×2) Å.", "Bader_charges_e": ["Re +0.83"], "one_electron_levels_in_the_gap_eV": {"HSE06": ["0.17: filled, 57% on Mo, 17% on S, 14% on Se, 12% on Re", "1.38: filled, 42% on Mo, 28% on Re, 16% on Se, 14% on S"], "r²SCAN+rVV10 with spin–orbit coupling": ["0.12 (×2): filled", "1.34 (×2): filled"]}, "charge_correction_eV": 0.74, "nearest_atoms": ["Re 0.00 0.00 0.09", "S -0.31 1.91 1.52", "S -1.81 -0.68 1.52", "S 1.47 -0.85 1.68", "Se -0.31 1.93 -1.52", "Se -1.82 -0.69 -1.52", "Se 1.45 -0.84 -1.68", "Mo 1.41 -2.63 0.08", "Mo 2.98 0.09 0.08", "Mo -1.84 -2.61 0.09", "Mo 1.34 2.90 0.09", "Mo -1.97 2.99 0.10", "Mo -3.57 0.21 0.10", "S -0.23 -3.54 1.60", "S 2.96 1.97 1.60"]}], "run_times": ["r²SCAN+rVV10 single point in our DFT code (48 atoms): 18 s on 4 vCPUs (AMD EPYC).", "r²SCAN+rVV10 rough relaxations of the search, up to eight in turn, in our DFT code, 15 runs (48 atoms): 64 to 2,185 s each on 4 vCPUs (AMD EPYC, Intel Xeon).", "relaxations with a learned potential, and not DFT (48 atoms): 6 s on one shared H100.", "relaxations with the learned potential PET-MAD, and not DFT (48 atoms): 135 s on 16 vCPUs (AMD EPYC).", "r²SCAN+rVV10 single point in our DFT code, 5 runs (108 atoms): 32 to 96 s each on 16 vCPUs (AMD EPYC, Intel Xeon).", "r²SCAN+rVV10 relaxation in our DFT code, 6 runs (108 atoms): 51 to 313 s each on 16 vCPUs (AMD EPYC, Intel Xeon).", "HSE06 single point in our DFT code (108 atoms): 18 s on one H200.", "HSE06 relaxation in our DFT code, 3 runs (108 atoms): 80 to 451 s each on 16 vCPUs (AMD EPYC, Intel Xeon).", "HSE06 relaxation in our DFT code, 4 runs (108 atoms): 13 to 27 s each on one H200.", "HSE06 search for a lower electronic state in our DFT code, 3 runs (108 atoms): 35 to 107 s each on one H200.", "r²SCAN+rVV10 search for a lower electronic state in our DFT code, 3 runs (108 atoms): 243 to 753 s each on 16 vCPUs (AMD EPYC, Intel Xeon).", "screened hybrid single point in our DFT code (108 atoms): 24 s on one H200.", "screened hybrid single point with a search for a lower electronic state in our DFT code, 3 runs (108 atoms): 37 to 78 s each on one H200.", "rev-vdW-DF2 single point in our DFT code (108 atoms): 30 s on 16 vCPUs (AMD EPYC).", "rev-vdW-DF2 relaxation with a search for a lower electronic state in our DFT code, 3 runs (108 atoms): 53 to 221 s each on 16 vCPUs (AMD EPYC, Intel Xeon).", "r²SCAN+rVV10 spin–orbit single point in our DFT code (108 atoms): 14 s on one H200.", "r²SCAN+rVV10 spin–orbit single point with a search for a lower electronic state in our DFT code, 3 runs (108 atoms): 17 to 28 s each on one H200."]}